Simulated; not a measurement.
{"material": "Fm-3m La(100) on P-6m2 TaN(10-10)", "family": "joints between two conductors", "design": {"substrate": "TaN P-6m2", "film": "La Fm-3m", "fit": 1}, "method": "One abrupt interface between two stoichiometric slabs in vacuum, at 0 K, with the film strained to the substrate. Indices are on the axes of each space group's standard setting. Each crystal was relaxed beforehand in r²SCAN+rVV10 in VASP. The learned potential PET-MAD ranked its faces and endings, and with D3 chose the arrangement, and but for magnetic metals and some other magnets set the film's thinning and inner displacements and each slab's far face, which DFT holds as they are. r²SCAN+rVV10 in our DFT code (PAW, 480 eV, dipole correction) relaxed up to 6 Å on each side of the interface, and the same atoms of each slab alone, for up to three pairs of endings. The values are those of the pair with the highest work of separation less the cost of its two cuts, which is the potential's less what the bare slabs gain in DFT.", "check_against_measurements": {"summary": "The works were compared with published values for 30 pairs. The 6 pairs of solid elements, whose values rest on estimated surface energies, were 0.27 J/m² off (root mean square), but the 24 of a metal on a carbide, nitride or boride, mostly measured as liquid drops and then raised by 28% (the median by which the solid metals' calculated surface energies exceed their liquids' measured surface tensions), were 1.3 J/m² too high on average, and their differences hardly beat predicting none (1.15 against 1.26 J/m²). The work functions of 41 faces, nearly all of elements, were 0.31 eV off, and 0.11 eV too low on average. Works between other compounds, and the distance, are unchecked. About a fifth of the library was added after this comparison: most of its magnets, ordered alloys and semimetals, every crystal of over 24 atoms, and those with Pr, Nd or a noble gas.", "properties": {"work of separation": {"bar": "missed, with an error in a change of 1.18 J/m², against a bar of 0.45 and 1.44 for predicting no change", "least_change_taken_as_resolved": "1.45 J/m²"}, "contact potential": {"bar": "missed, with an error in a change of 0.41 eV, against a bar of 0.30 and 0.82 for predicting no change", "least_change_taken_as_resolved": "0.45 eV"}}}, "warnings": ["Nothing tests how far the two crystals would react in time, or whether this interface could be grown. Other faces, endings or oxygen contents can give very different values."], "substrate": {"formula": "TaN", "space_group": "P-6m2", "lattice_lengths_A": [2.931, 2.931, 2.881], "face": "(10-10)", "cells_in_the_ending": 1, "outer_planes_before_relaxing": "N, Ta at 0.8 Å, N at 2.5 Å", "on_the_relaxed_bare_face": "each element's outermost atom lies at a depth of 0.0 Å for N and 0.6 Å for Ta", "bare_work_function_eV": 5.43}, "film": {"formula": "La", "space_group": "Fm-3m", "lattice_lengths_A": [5.255, 5.255, 5.255], "face": "(100)", "cells_in_the_ending": 1, "outer_planes_before_relaxing": "La, La at 2.6 Å", "note": "The lattice lengths are the unstrained crystal's, and the bare levels the strained film's.", "bare_work_function_eV": 2.87}, "fit": "5 cells of La(100) on 8 of TaN(10-10), with [031] along [1-213], in 67.5 Å² and 105 atoms; the film is strained by −0.2% and −1.9% in the plane and +2.7% along its normal", "values": {"work_of_separation_J_per_m2": 2.44, "shortest_distance_across_A": 2.42, "contact_potential_eV": -2.56}, "standard_errors": {}, "definitions": {"work_of_separation_J_per_m2": "The energy to part the interface into two relaxed slabs, with the film still strained.", "shortest_distance_across_A": "The shortest distance between an atom of the substrate and one of the film.", "contact_potential_eV": "The film's work function less the substrate's, on the bare faces that join."}, "search": ["the learned potential PET-MAD, with D3's dispersion, relaxed 32 placings, and has a work of separation of 2.42 J/m² for this one", "TaN ends, before relaxing and in one cell of its face, in N, Ta at 0.8 Å, N at 2.5 Å"], "other_endings": [], "bonding": "shortest distance across 2.42 Å (La–N, the film's atom first); contacts within 1.17 times their covalent radii and 0.7 Å of both atoms' shortest: La–N 17.8 per nm² at 2.42–3.14 Å, La–Ta 1.5 per nm² at 2.92 Å", "structure": {"cell_A": [[5.762, 5.861, 0.0], [-5.762, 5.861, 0.0], [0.0, 0.0, 38.4]], "symbols": "Ta N Ta N Ta N Ta N Ta N Ta N Ta N Ta N Ta N Ta N Ta N Ta N Ta N Ta N Ta N Ta N Ta N Ta N Ta N Ta N Ta N Ta N Ta N Ta N Ta N Ta N Ta N Ta N Ta N Ta N Ta N Ta N Ta N Ta N Ta N Ta N Ta N Ta N Ta N Ta N La La La La La La La La La La La La La La La La La La La La La La La La La", "substrate_atoms": 80, "positions_from_the_learned_potential_A": [[-2.88, 5.86, 7.37], [-1.44, 4.4, 8.2], [-2.88, 4.4, 9.89], [-1.44, 2.93, 10.74], [-2.88, 5.86, 12.42], [-1.44, 4.4, 13.27], [-2.88, 4.4, 14.95], [-1.42, 2.93, 15.77], [-2.88, 2.94, 17.41], [-1.48, 4.4, 18.29], [2.88, 2.93, 7.37], [-1.44, 7.33, 8.2], [-2.88, 7.33, 9.89], [-1.44, 5.86, 10.74], [-2.88, 8.79, 12.42], [-1.44, 7.33, 13.27], [-2.88, 7.33, 14.97], [-1.44, 5.86, 15.79], [-2.9, 5.83, 17.54], [-1.45, 7.32, 18.24], [0.0, 2.93, 7.37], [1.44, 1.47, 8.2], [0.0, 1.47, 9.89], [-4.32, 5.86, 10.74], [-0.0, 2.93, 12.42], [1.44, 1.47, 13.27], [0.01, 1.46, 14.97], [-4.32, 5.86, 15.79], [0.0, 11.72, 17.53], [1.44, 1.46, 18.24], [0.0, 5.86, 7.37], [1.44, 4.4, 8.2], [0.0, 4.4, 9.89], [1.44, 2.93, 10.74], [-0.0, 5.86, 12.42], [1.44, 4.4, 13.27], [0.01, 4.4, 14.97], [1.45, 2.93, 15.8], [-0.02, 2.96, 17.54], [1.44, 4.4, 18.23], [0.0, 8.79, 7.37], [1.44, 7.33, 8.2], [0.0, 7.33, 9.89], [1.44, 5.86, 10.74], [-0.0, 8.79, 12.42], [1.44, 7.33, 13.27], [-0.0, 7.33, 14.97], [1.45, 5.86, 15.79], [-0.0, 5.86, 17.52], [1.48, 7.33, 18.28], [0.0, 0.0, 7.37], [-4.32, 4.4, 8.2], [0.0, 10.26, 9.89], [1.44, 8.79, 10.74], [-0.0, 11.72, 12.42], [-4.32, 4.4, 13.27], [-0.0, 10.26, 14.97], [1.43, 8.79, 15.76], [0.02, 8.77, 17.55], [1.43, 10.21, 18.28], [2.88, 5.86, 7.37], [4.32, 4.4, 8.2], [2.88, 4.4, 9.89], [-1.44, 8.79, 10.74], [2.88, 5.86, 12.42], [4.32, 4.4, 13.27], [2.88, 4.39, 14.97], [-1.45, 8.79, 15.8], [-2.88, 8.79, 17.57], [-1.44, 10.25, 18.24], [-2.88, 2.93, 7.37], [-1.44, 1.47, 8.2], [2.88, 7.33, 9.89], [4.32, 5.86, 10.74], [2.88, 8.79, 12.42], [-1.44, 1.47, 13.27], [2.88, 7.32, 14.96], [4.32, 5.86, 15.8], [2.9, 5.89, 17.55], [-1.44, 1.51, 18.31], [-1.81, 6.38, 31.03], [-0.65, 4.05, 28.64], [-1.8, 6.41, 25.86], [-0.97, 4.43, 23.37], [-1.44, 6.66, 20.51], [1.65, 5.21, 31.03], [2.81, 2.88, 28.64], [1.65, 5.24, 25.86], [-2.89, 8.77, 23.27], [1.33, 4.92, 20.54], [2.8, 8.73, 31.03], [3.96, 6.39, 28.64], [2.81, 8.75, 25.86], [4.33, 6.72, 23.36], [2.84, 8.66, 20.26], [0.5, 1.7, 31.03], [-4.11, 5.22, 28.64], [0.5, 1.72, 25.86], [-4.5, 4.91, 23.33], [0.7, 1.45, 20.49], [-0.66, 9.9, 31.03], [0.5, 7.56, 28.64], [-0.65, 9.92, 25.86], [0.81, 7.2, 23.37], [-0.78, 10.28, 20.51]], "relaxed_positions_A": [[-2.88, 5.86, 7.37], [-1.44, 4.4, 8.2], [-2.88, 4.4, 9.89], [-1.44, 2.93, 10.74], [-2.88, 5.86, 12.42], [-1.44, 4.4, 13.27], [-2.88, 4.4, 14.95], [-1.43, 2.94, 15.79], [-2.88, 2.94, 17.42], [-1.49, 4.42, 18.27], [2.88, 2.93, 7.37], [-1.44, 7.33, 8.2], [-2.88, 7.33, 9.89], [-1.44, 5.86, 10.74], [-2.88, 8.79, 12.42], [-1.44, 7.33, 13.27], [-2.88, 7.33, 14.97], [-1.45, 5.86, 15.81], [-2.9, 5.84, 17.52], [-1.45, 7.31, 18.25], [0.0, 2.93, 7.37], [1.44, 1.47, 8.2], [0.0, 1.47, 9.89], [-4.32, 5.86, 10.74], [0.0, 2.93, 12.42], [1.44, 1.47, 13.27], [0.0, 1.47, 14.97], [-4.33, 5.86, 15.81], [-0.0, 11.72, 17.52], [1.42, 1.47, 18.24], [0.0, 5.86, 7.37], [1.44, 4.4, 8.2], [0.0, 4.4, 9.89], [1.44, 2.93, 10.74], [0.0, 5.86, 12.42], [1.44, 4.4, 13.27], [0.0, 4.4, 14.97], [1.45, 2.93, 15.82], [-0.02, 2.96, 17.52], [1.44, 4.41, 18.24], [0.0, 8.79, 7.37], [1.44, 7.33, 8.2], [0.0, 7.33, 9.89], [1.44, 5.86, 10.74], [0.0, 8.79, 12.42], [1.44, 7.33, 13.27], [-0.0, 7.32, 14.97], [1.45, 5.86, 15.81], [-0.0, 5.86, 17.52], [1.49, 7.31, 18.27], [0.0, 0.0, 7.37], [-4.32, 4.4, 8.2], [0.0, 10.26, 9.89], [1.44, 8.79, 10.74], [0.0, 11.72, 12.42], [-4.32, 4.4, 13.27], [-0.0, 10.25, 14.97], [1.43, 8.79, 15.79], [0.01, 8.76, 17.52], [1.42, 10.2, 18.27], [2.88, 5.86, 7.37], [4.32, 4.4, 8.2], [2.88, 4.4, 9.89], [-1.44, 8.79, 10.74], [2.88, 5.86, 12.42], [4.32, 4.4, 13.27], [2.88, 4.39, 14.97], [-1.45, 8.79, 15.82], [-2.88, 8.79, 17.56], [-1.43, 10.24, 18.24], [-2.88, 2.93, 7.37], [-1.44, 1.47, 8.2], [2.88, 7.33, 9.89], [4.32, 5.86, 10.74], [2.88, 8.79, 12.42], [-1.44, 1.47, 13.27], [2.88, 7.32, 14.95], [4.32, 5.86, 15.82], [2.9, 5.89, 17.52], [-1.42, 1.52, 18.28], [-1.77, 6.37, 31.11], [-0.61, 4.04, 28.72], [-1.77, 6.4, 25.93], [-0.64, 4.06, 23.4], [-1.54, 6.46, 20.54], [1.68, 5.2, 31.11], [2.84, 2.86, 28.72], [1.69, 5.22, 25.93], [-2.9, 8.76, 23.3], [1.49, 5.17, 20.56], [2.84, 8.72, 31.11], [4.0, 6.38, 28.72], [2.84, 8.74, 25.93], [3.99, 6.4, 23.39], [2.83, 8.71, 20.34], [0.53, 1.68, 31.11], [-4.07, 5.21, 28.72], [0.54, 1.71, 25.93], [-4.09, 5.22, 23.41], [0.56, 1.53, 20.52], [-0.62, 9.89, 31.11], [0.54, 7.55, 28.72], [-0.61, 9.91, 25.93], [0.6, 7.57, 23.4], [-0.6, 10.15, 20.52]], "largest_force_eV_per_A": 0.055}, "run_times": ["structure search with the learned potential PET-MAD and D3 (105 atoms): 163 s on 16 vCPUs (AMD EPYC).", "r²SCAN+rVV10 relaxation of a slab in our DFT code, 2 runs (80 to 105 atoms): 33 to 438 s each on 16 vCPUs (AMD EPYC).", "r²SCAN+rVV10 single point of a slab in our DFT code, 2 runs (80 to 105 atoms): 56 to 205 s each on 16 vCPUs (AMD EPYC).", "r²SCAN+rVV10 relaxation of a slab in our DFT code (25 atoms): 94 s on 16 vCPUs (AMD EPYC).", "r²SCAN+rVV10 single point of a slab in our DFT code (25 atoms): 87 s on 16 vCPUs (Intel Xeon)."]}